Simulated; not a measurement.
{"step": "W(N(CH3)2)2* + H* → W(N(CH3)2)* + HN(CH3)2*", "face": "W(110)", "about": "Part of a network of reactions for the thermal atomic layer deposition of W on itself. The slab was cut from the crystal at rev-vdW-DF2's lattice (a = 3.172 Å), and is 6.7 Å thick, with its lowest 50% of atoms held. In rev-vdW-DF2's tests of this slab with Cl, CO and an adatom, a finer k-mesh than the energies' moved an energy of adsorption by up to 0.04 eV (2.1%), a wider cell (where the site was the same) by 0.010 eV (0.5%), and more held layers by 0.02 eV (0.8%), where the percentages are of those energies' mean size.", "method": "Plane-wave PAW DFT in our DFT code. rev-vdW-DF2 made the structures and vibrations, from starts that learned potentials proposed, and r²SCAN+rVV10, optB88-vdW and RPBE are single points on those structures. optB88-vdW is close kin to rev-vdW-DF2, so their agreement shows little, and RPBE has no dispersion, so it binds large fragments too weakly. A star marks what is adsorbed. Each fragment is alone in its cell on a clean face, where a film that grows is crowded and rough. Energies are electronic, with no zero-point energy unless they say so. The slab is W64, with its lowest 32 atoms held, in a cell of 1.14 nm² by 25 Å, with a dipole correction. Its k-mesh is 3×3 for structures and 3×3 for energies, which are extrapolated from a Gaussian smearing of 0.2 eV. Each energy had a search for lower electronic states. rev-vdW-DF2's also tested for a magnet, and the other methods have spin only where it found one. Wavenumbers are with the slab held still, so by the reduced mass the stretch of a bond to one of its atoms is too low, by up to about half where that atom is much the lighter. Reactants and products are each at their lowest found, and apart, from runs that aren't among those timed here. Atoms count as bonded within 1.22 times the sum of their covalent radii plus 0.1 Å, and hollows of different stacking aren't told apart.", "search": "The learned potential PET-MAD began 18 scans and 40 guesses with the bonds half made, and refined the lowest. Another learned potential climbed from 32 copies of the lowest tops. DFT tried 1 of the lowest paths, and a lower one may exist. Moves between sites and conformers are taken to be faster than the step. One calculator jumped between all these structures, which is the likely cause of any warning on its trajectory's energy.", "known_errors": ["Against 15 barriers of small molecules on Ru, Rh, Ir and NiAl, derived from measurements (three are those of functionals that match molecular beams, one of them RPBE), the mean absolute error was 0.41 eV (46% of the mean size) in rev-vdW-DF2, 0.50 (55%) in r²SCAN+rVV10, 0.35 (39%) in optB88-vdW and 0.16 (18%) in RPBE. On average rev-vdW-DF2 put the 7 from the gas 0.56 eV (77%) too low, the 5 splittings on the surface 0.29 eV (31%) too low and the 3 recombinations 0.28 eV (22%) too high. In rev-vdW-DF2, 29 differences between them of over 0.2 eV (0.87 on average) were 58% off, and 86% had the right sign. So rev-vdW-DF2 missed our pass mark (0.2 eV and 25%, with differences under 50% off and 85% right in sign). RPBE met it. Trends between faces are barely tested. No measured case had a halogen, a precursor or a large ligand, or was on Mo or a silicide.", "In all 26 whole reactions that were checked against tabulated enthalpies (of metal halides, carbonyls and RuO₄), all four methods put the way from the gaseous precursor to the film too far uphill, by a mean 1.6 to 1.9 eV a molecule (47% to 57% of the mean size). Their spread doesn't show this error, and how it's shared among the steps is unknown.", "A random 162 steps were searched again on PET-MAD alone, about three times as hard and from another seed. In rev-vdW-DF2 its top was over 0.1 eV lower (about 14% of a typical barrier) in 24, and that much higher in 11. Only 10 of the lower ones were converged saddles that lead to the products, and those were at most 0.5 eV lower.", "As a test of the program alone, VASP made r²SCAN+rVV10 single points on the same structures for 1099 steps of smaller fragments without spin. Its barriers differed from our DFT code's by a mean 0.004 eV (0.6% of their mean size), and by at most 0.03."], "outcome": "In DFT a rough band between a minimum of the reactants and one of the products showed no saddle above both, so the top is the highest minimum on it.", "top_above_the_reactants_eV": {"rev-vdW-DF2": 2.1, "r²SCAN+rVV10": 2.32, "optB88-vdW": 2.07, "RPBE": 1.98, "range": "0.34 eV, 16% of their mean size (0.25 eV without RPBE)"}, "reaction_energy_eV": {"rev-vdW-DF2": 1.6, "r²SCAN+rVV10": 1.8, "optB88-vdW": 1.58, "RPBE": 1.4, "range": "0.40 eV, 25% of their mean size (0.22 eV without RPBE)", "signs": "agree"}, "rates": {"about": "By transition-state theory, at kT/h over the highest in free energy of the top and the two sides, with no tunnelling, diffusion or count of equivalent paths. Where two fragments meet, a constant is per site, and is to be multiplied by both coverages. The adsorbate's atoms vibrate harmonically on a rigid slab, with imaginary modes and those under 50 cm⁻¹ raised to that, which understates the entropy of what is loosely bound.", "°C": [200, 300, 400], "forward": {"rev-vdW-DF2_zero_point_change_to_the_top_eV": 0.13, "rev-vdW-DF2_prefactor_over_the_top_at_300_°C_per_s": "1.9e+14", "log10_rate_constant_per_s": {"rev-vdW-DF2": [-9.6, -5.4, -2.4], "r²SCAN+rVV10": [-11.9, -7.3, -4.0], "optB88-vdW": [-9.3, -5.1, -2.1], "RPBE": [-8.3, -4.3, -1.4], "range": [3.6, 3.0, 2.6], "range_without_RPBE": [2.6, 2.2, 1.9]}}, "backward": {"rev-vdW-DF2_zero_point_change_to_the_top_eV": -0.03, "rev-vdW-DF2_prefactor_over_the_top_at_300_°C_per_s": "1.2e+13", "log10_rate_constant_per_s": {"rev-vdW-DF2": [8.0, 9.0, 9.7], "r²SCAN+rVV10": [7.7, 8.7, 9.5], "optB88-vdW": [8.1, 9.0, 9.7], "RPBE": [7.1, 8.3, 9.1], "range": [1.0, 0.7, 0.6], "range_without_RPBE": [0.4, 0.3, 0.2]}}}, "in_rev-vdW-DF2": {"apart": {"W(N(CH3)2)2*": "W to 4 W; N to 1 W (×2)", "H*": "H to 3 W", "W(N(CH3)2)*": "W to 4 W; N to 1 W", "HN(CH3)2*": "N to 1 W"}, "along_the_path": {"before": {"eV_against_the_top_on_the_structures_mesh": -1.88, "parting_W1–N15_Å": 2.09, "forming_N15–H20_Å": 2.46, "bonded": "W to 4 W; N to 1 W (×2); H to 3 W"}, "top": {"eV_against_the_top_on_the_structures_mesh": 0.0, "parting_W1–N15_Å": 3.28, "forming_N15–H20_Å": 1.03, "bonded": "W to 4 W; N to 1 W (×2)"}, "after": {"eV_against_the_top_on_the_structures_mesh": 0.0, "parting_W1–N15_Å": 3.28, "forming_N15–H20_Å": 1.03, "bonded": "W to 4 W; N to 1 W (×2)"}}, "at_the_top": {"bonds_to_the_slab_Å": {"W1–W(s)": [2.47, 2.47, 2.66, 3.06], "N6–W(s)": [2.25], "N15–W(s)": [2.43]}, "own_bonds_Å": {"W1–N6": 2.12, "C2–N6": 1.48, "N6–C7": 1.48, "C11–N15": 1.48, "N15–C16": 1.48}, "bader_charge_e": -0.37, "bader_charges_e": {"W1": 0.23, "C2": 0.3, "N6": -1.12, "C7": 0.3, "C11": 0.29, "N15": -1.01, "C16": 0.29}, "work_function_eV": {"clean": 5.02, "with_it": 3.59}, "d_band_centre_of_the_bonded_atoms_when_clean_eV": 0.0, "largest_move_of_a_slab_atom_Å": 0.2, "wavenumbers_cm-1": "57 59 74 78 80 104 143 146 156 170 225 234 236 240 248 267 278 324 415 431 499 843 895 957 978 999 1027 1054 1094 1100 1103 1159 1182 1204 1366 1366 1389 1392 1394 1402 1405 1415 1416 1422 1427 1428 1430 2833 2835 2881 2885 2897 2897 2947 2948 2981 2987 2987 2988 3161", "structure_Å": "W1 0.00 0.00 1.90; C2 -2.79 0.51 3.12; H3 -2.93 -0.51 2.73; H4 -2.59 0.45 4.21; H5 -3.73 1.07 2.96; N6 -1.67 1.18 2.43; C7 -1.41 2.46 3.12; H8 -2.26 3.16 2.96; H9 -1.29 2.30 4.21; H10 -0.50 2.94 2.73; C11 1.69 -2.69 3.33; H12 1.45 -3.60 2.77; H13 0.75 -2.13 3.50; H14 2.14 -2.95 4.31; N15 2.63 -1.86 2.53; C16 3.10 -0.71 3.33; H17 3.88 -0.17 2.77; H18 3.49 -1.04 4.31; H19 2.27 0.00 3.50; H20 3.45 -2.45 2.33; W(s) -0.69 -1.47 0.03; W(s) -1.65 1.17 0.18; W(s) 2.08 -1.47 0.20; W(s) 1.16 1.14 0.03"}}, "run_times": ["a search for a fragment's poses with the learned potential PET-MAD (83 atoms): 503 s on 16 vCPUs (AMD EPYC).", "a search for a step's saddles with the learned potential PET-MAD (84 atoms): 1,769 s on 16 vCPUs (AMD EPYC).", "rev-vdW-DF2 search for a saddle and its ends in our DFT code, with the learned potential PET-MAD choosing the steps (84 atoms): 5,810 s on 16 vCPUs (Intel Xeon).", "rev-vdW-DF2 relaxation of a slab in our DFT code (64 atoms): 78 s on 16 vCPUs (Intel Xeon).", "rev-vdW-DF2 single point on a slab in our DFT code, with a search for lower electronic states, 3 runs (64 to 84 atoms): 122 to 395 s each on 16 vCPUs (AMD EPYC, Intel Xeon).", "r²SCAN+rVV10 single point on a slab in our DFT code, with a search for lower electronic states, 2 runs (64 to 84 atoms): 151 to 492 s each on 16 vCPUs (AMD EPYC, Intel Xeon).", "optB88-vdW single point on a slab in our DFT code, with a search for lower electronic states, 2 runs (64 to 84 atoms): 45 to 229 s each on 16 vCPUs (AMD EPYC, Intel Xeon).", "RPBE single point on a slab in our DFT code, with a search for lower electronic states, 2 runs (64 to 84 atoms): 29 to 239 s each on 16 vCPUs (AMD EPYC, Intel Xeon).", "searches for saddles and their ends with a learned potential, and not DFT (84 atoms): 7 s on one shared H100.", "rev-vdW-DF2 force constants of an adsorbate by finite differences in our DFT code, 4 runs (84 atoms): 931 to 2,199 s each on 16 vCPUs (AMD EPYC, Intel Xeon)."]}